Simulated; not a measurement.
{"formula": "Na3Ni2SnO6", "space_group": "P-1", "property": "electric field gradients and quadrupole couplings", "method": {"name": "r²SCAN+U (U = 2.4 eV on Ni)", "program": "our DFT code", "known_error": "In our tests on 74 crystals, none a known magnet or with a U, 83 quadrupole couplings lay typically 10% from the measured ones, but small ones can be far off, and in four salts with nearly degenerate d orbitals Fe's Mössbauer splittings were mostly 1.6 to 3 times too large."}, "notes": ["The gradients are for atoms at rest. Vzz is the tensor's principal value of largest size. A coupling is the size of eQVzz/h, for the isotope's tabulated quadrupole moment Q (Stone, IAEA, INDC(NDS)-0833, 2021). A site's number counts its element's sites in the structure's order.", "Spin–orbit coupling is left out, which can move the gradients at and beside Sn. In our tests it moved some heavy elements' by next to nothing, and Bi's in Bi₂Se₃ by over half.", "The gradients are those of the magnetic state, whose order, uneven filling of the orbitals or slight distortion can give a site a gradient or an asymmetry that the structure's symmetry forbids. Where it makes a site's atoms differ, the largest is given. An NQR line leaves out the hyperfine field of that order, which would split it.", "The remaining notes are on the crystal's structure and ground state.", "In our tests on oxides of divalent Mn or Ni, the gap in r²SCAN with a U was mostly too narrow, by up to 1.8 eV.", "r²SCAN+U can choose the wrong magnetic order, or give one to a crystal that really has none."], "caution": "Some of these results are doubtful; see the notes after them.", "structure": {"cell": {"a": 5.248, "b": 5.25, "c": 10.818, "alpha": 80.02, "beta": 85.78, "gamma": 61.43}, "sites": [["Na", "1a", 0, 0, 0], ["Na", "1g", 0, 0.5, 0.5], ["Na", "2i", 0.3457, 0.3285, 0.9983], ["Na", "2i", 0.3481, 0.8245, 0.5003], ["Ni", "2i", 0.3312, 0.5824, 0.2498], ["Ni", "2i", 0.3324, 0.0824, 0.7498], ["Sn", "2i", 0.0039, 0.2543, 0.2495], ["O", "2i", 0.0033, 0.6144, 0.1412], ["O", "2i", 0.0217, 0.1106, 0.651], ["O", "2i", 0.3264, 0.2169, 0.3574], ["O", "2i", 0.3279, 0.7377, 0.849], ["O", "2i", 0.33, 0.435, 0.6518], ["O", "2i", 0.3501, 0.9529, 0.1521]], "relaxed_in": "r²SCAN+U (U = 2.4 eV on Ni)", "starting_structure": "a calculated one from the Alexandria database"}, "values": {"sites": {"Na1": {"Vzz_1e21_V_per_m2": -1.37, "asymmetry": 0.75, "Vzz_axis": "at 26° to its shortest bond (to O)", "isotope": "23Na", "quadrupole_coupling_size_MHz": 3.45, "highest_NQR_line_MHz": 1.88}, "Na2": {"Vzz_1e21_V_per_m2": -1.19, "asymmetry": 0.74, "Vzz_axis": "at 44° to its shortest bond (to O)", "isotope": "23Na", "quadrupole_coupling_size_MHz": 3.0, "highest_NQR_line_MHz": 1.63}, "Na3": {"Vzz_1e21_V_per_m2": -1.15, "asymmetry": 0.47, "Vzz_axis": "at 34° to its shortest bond (to O)", "isotope": "23Na", "quadrupole_coupling_size_MHz": 2.9, "highest_NQR_line_MHz": 1.5}, "Na4": {"Vzz_1e21_V_per_m2": -1.0, "asymmetry": 0.21, "Vzz_axis": "at 50° to its shortest bond (to O)", "isotope": "23Na", "quadrupole_coupling_size_MHz": 2.52, "highest_NQR_line_MHz": 1.27}, "Ni1": {"Vzz_1e21_V_per_m2": 2.95, "asymmetry": 0.15, "isotope": "61Ni", "quadrupole_coupling_size_MHz": 11.6, "highest_NQR_line_MHz": 5.81}, "Ni2": {"Vzz_1e21_V_per_m2": -6.02, "asymmetry": 0.07, "isotope": "61Ni", "quadrupole_coupling_size_MHz": 23.6, "highest_NQR_line_MHz": 11.8}, "Sn": {"Vzz_1e21_V_per_m2": 6.85, "asymmetry": 0.52}, "O1": {"Vzz_1e21_V_per_m2": 3.63, "asymmetry": 0.35, "isotope": "17O", "quadrupole_coupling_size_MHz": 2.25, "highest_NQR_line_MHz": 0.659}, "O2": {"Vzz_1e21_V_per_m2": 6.3, "asymmetry": 0.68, "isotope": "17O", "quadrupole_coupling_size_MHz": 3.9, "highest_NQR_line_MHz": 1.09}, "O3": {"Vzz_1e21_V_per_m2": 3.6, "asymmetry": 0.45, "isotope": "17O", "quadrupole_coupling_size_MHz": 2.23, "highest_NQR_line_MHz": 0.644}, "O4": {"Vzz_1e21_V_per_m2": 6.07, "asymmetry": 0.73, "isotope": "17O", "quadrupole_coupling_size_MHz": 3.76, "highest_NQR_line_MHz": 1.04}, "O5": {"Vzz_1e21_V_per_m2": 5.73, "asymmetry": 0.83, "isotope": "17O", "quadrupole_coupling_size_MHz": 3.55, "highest_NQR_line_MHz": 0.964}, "O6": {"Vzz_1e21_V_per_m2": 5.99, "asymmetry": 0.8, "isotope": "17O", "quadrupole_coupling_size_MHz": 3.71, "highest_NQR_line_MHz": 1.01}}}, "ground_state": {"method": "r²SCAN+U", "program": "our DFT code", "energy_above_hull_meV_per_atom": 11, "magnetic_order": "ferromagnetic", "kind_of_order_is_decided_in_this_method": false}, "notes_on_the_results": {"notes": ["The gradient at Ni1 and Ni2 is less sure than the known error says. In our repeats of gradients over 0.3 × 10²¹ V/m² that passed our other checks, our DFT code's and VASP's sizes differed by over a quarter at 17 of 48 sites of Ni and 12 of 44 of Ir, against 4% of all others.", "Where the asymmetry is near 1, Vzz's sign and axis say little.", "The remaining notes are on the crystal's structure and ground state.", "The crystal's relaxation began in space group C2/m with 12 atoms in the primitive cell, and didn't keep that symmetry.", "The magnetic order is undecided, since the lowest states are too close to rank with confidence.", "The electrons with a U may settle in several states, and this is the lowest that a search found in this cell."]}, "run_times": {"this_property": ["Our DFT code, r²SCAN+U single point with electric field gradients (48 atoms, 200 k-points, spin-polarised): 18 min on 16 vCPUs (AMD EPYC)."]}}